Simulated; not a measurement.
{"material": "amorphous SiO₂/largely crystalline HfO₂ with an oxide layer of 50% Nb and 50% Sc, at 10.9×10¹⁴ cations/cm²", "family": "thinner and thicker dipole layers between amorphous silica and largely crystalline hafnia", "design": {"dopant": "Nb", "codopant": "Sc", "share": 50, "cations": 12}, "added_cations_1e14_per_cm2": {"Nb": 5.44, "Sc": 5.44}, "method": "Learned potentials made this structure. NEP89 quenched the two films, and PET-MAD relaxed them, and then, with every mass set to 25 u, melted the middle of the stack at 5000 K, held it at 3200 K for 4.5 ps, cooled it to 1400 K in 9 ps and then to 100 K, and relaxed it. r²SCAN at 500 eV (PAW, Γ point, dipole correction) then relaxed it for up to 12 steps, towards 0.12 eV/Å. Atoms tagged 0 stayed where the potentials put them, and those tagged 2 moved as one body. The undoped stacks' and crystalline oxides' values were calculated beforehand in the DFT code, with the same PAW files. A threshold shift is the vacuum step of a blank, which is the same stack with a layer of HfO₂, less this stack's. The blank's layer has as many cations as this one. What HSE06 adds to the blank is taken from a blank with eight. No cell was tested for whether bonds still join the silica to the hafnia.", "check_against_measurements": "At this dose the method failed its check. With La, Al and Y, mean shifts from the blank were 0.37 V off, where predicting no shift gives 0.29, though the three came out in the measured order. From the stack with no layer, which wasn't the check's zero, they were 0.20 V off. The measured values were interpolated or scaled from other doses, and the other elements and quantities are unchecked at this one. No measured shift was compared for Nb. Measured with Sc alone, in other stacks: −0.05 V for a whole film of its oxide, with fixed charge taken out (Adachi et al., ECS Transactions 11(4), 157, 2007).", "limits": "There is no silicon channel, gate metal or fixed charge, and the layer was put at the interface by hand. The potentials have no explicit long-range electrostatics. PET-MAD's energies favour large dipoles more than r²SCAN's do, so it probably exaggerates differences between layers. The slab's free faces can set its gap. The melt's height is fixed by an assumed volume for each oxide, which the added thickness mostly repeats.", "note": "This is one small glass. Its step scatters from glass to glass by 0.6 to 1.2 V, depending on the layer, so only the mean of many is a prediction. A state's shares are as the DFT code divides it among the atoms, and another division would give other shares.", "zero_of_the_shifts": "The blank only adds HfO₂ to HfO₂, which should shift nothing, yet its vacuum step lies 0.41 ± 0.05 V from that of the stack with no layer, for an unknown cause. So the zero of these shifts is unsure by about that much, and those from the blank were mostly more negative than the measured ones. This layer's mean shift is negative from the blank and positive from the stack with no layer, so the calculation doesn't show which way it moves a threshold.", "threshold_shift_of_all_cells_V": {"mean": -0.199, "standard_error": 0.065, "cells": 128, "mean_from_the_stack_with_no_layer": 0.211}, "r2SCAN": {"vacuum_step_hafnia_less_silica_eV": -1.729, "slab_gap_eV": 3.122, "highest_filled_state_shares": {"O": 0.93, "Si": 0.0, "Hf": 0.07, "Nb": 0.0, "Sc": 0.0}, "lowest_empty_state_shares": {"O": 0.3, "Si": 0.01, "Hf": 0.01, "Nb": 0.67, "Sc": 0.02}, "threshold_shift_V": 0.291, "largest_force_left_eV_per_angstrom": 0.22, "dopants": {"Nb": {"effective_coordination_number": 4.4, "oxygen_bond_angstrom": 1.914, "share_of_its_oxygens_on_Si": 0.26, "share_of_its_oxygens_on_Hf": 0.41}, "Sc": {"effective_coordination_number": 5.35, "oxygen_bond_angstrom": 2.107, "share_of_its_oxygens_on_Si": 0.33, "share_of_its_oxygens_on_Hf": 0.41}}, "Si_O_Si_bridges": 42, "oxygens_on_one_Si": 12, "O_O_bonds": 0}, "structure_from_the_learned_potentials": {"cell_angstrom": [10.5, 10.5, 31.0], "elements": "O Si Si O O Si Si O O Si O O O O O O Si Si O O O O O Si O O O O O Si O O Si Si Si O O O O O Si O Si O O Si O Si O O O O O O Si Si Si O Si O Si O O O O O Si Si Si O O O O O Hf O O O O O Hf O Hf O Hf O O O O Hf O O O O O Hf O Hf Hf O Hf O O Hf Hf O O O O Hf O O Hf O O Hf Hf O Hf Hf O Hf Hf O O O Hf O O O O Hf O Hf O O Hf Hf O O O O O O O O O Nb O O O Nb Sc Nb Nb O O Nb Sc O O Nb Sc O O O O O O O O O Sc O O O Sc Sc O O", "tags": "100010010110110111110011000011111010011100101100100110011100101100100111222212212121221211222221122221211212112212211212111111212112211222111111111111111111111111111111111111111111", "positions_angstrom": [[0.818, 2.492, 10.988], [0.858, 0.258, 6.798], [0.683, 7.931, 6.451], [0.767, 7.976, 8.081], [4.298, 4.796, 12.542], [5.648, 7.048, 6.705], [1.409, 3.101, 6.864], [2.76, 3.384, 14.859], [6.904, 7.275, 5.653], [3.33, 0.499, 11.57], [7.626, 8.43, 13.634], [8.52, 2.298, 8.326], [3.59, 1.662, 12.666], [4.706, 10.252, 11.242], [2.857, 6.079, 8.17], [2.211, 10.004, 12.202], [9.566, 5.998, 10.598], [6.187, 0.096, 10.762], [6.673, 3.696, 13.065], [2.173, 8.39, 9.864], [10.346, 3.455, 6.605], [1.143, 9.414, 5.917], [10.224, 10.481, 13.151], [7.191, 5.327, 15.533], [4.306, 6.373, 6.049], [8.108, 4.556, 7.104], [7.948, 8.412, 7.738], [8.141, 2.042, 5.853], [8.177, 6.104, 14.494], [7.575, 2.505, 9.663], [9.691, 4.55, 11.318], [0.561, 6.29, 9.996], [3.042, 4.822, 11.545], [8.178, 8.204, 6.117], [7.918, 6.931, 13.077], [1.36, 10.481, 8.321], [1.685, 6.778, 5.923], [2.816, 1.112, 10.158], [6.555, 9.382, 9.751], [9.024, 6.94, 11.869], [8.206, 0.493, 6.406], [6.148, 6.028, 7.853], [6.906, 2.764, 14.393], [6.993, 0.261, 7.501], [1.659, 4.575, 12.389], [1.286, 10.086, 13.521], [1.627, 2.932, 8.451], [8.802, 3.104, 6.93], [10.187, 9.606, 10.127], [5.395, 8.51, 7.434], [6.852, 3.969, 9.356], [8.591, 2.094, 10.847], [3.05, 6.216, 10.765], [9.749, 0.4, 6.921], [2.838, 5.842, 6.576], [2.09, 2.531, 9.941], [5.746, 5.043, 13.128], [6.555, 6.267, 12.451], [6.639, 9.308, 8.17], [1.596, 1.596, 6.23], [0.329, 3.661, 12.026], [2.412, 4.269, 6.291], [5.451, 2.239, 14.824], [6.304, 1.492, 9.938], [9.667, 7.594, 5.927], [8.064, 9.692, 5.412], [2.112, 6.77, 9.557], [0.899, 9.18, 9.172], [7.376, 5.182, 8.422], [8.47, 5.977, 9.383], [10.397, 3.102, 13.481], [3.131, 3.662, 10.432], [4.653, 6.701, 23.777], [4.323, 8.451, 25.588], [3.175, 10.201, 25.162], [7.132, 4.951, 25.542], [8.6, 3.384, 19.568], [9.576, 8.454, 25.585], [7.175, 10.204, 23.582], [9.41, 6.42, 19.637], [0.511, 1.451, 24.055], [5.671, 5.398, 14.766], [5.768, 4.95, 24.063], [8.728, 1.963, 21.707], [3.178, 3.201, 25.159], [1.88, 4.956, 25.538], [8.103, 1.619, 17.432], [7.181, 6.695, 23.58], [10.486, 2.856, 16.118], [9.068, 0.141, 21.057], [4.651, 3.201, 23.769], [4.649, 10.204, 23.777], [9.902, 6.705, 23.772], [1.878, 1.451, 25.528], [9.575, 4.956, 25.588], [5.034, 0.327, 20.374], [4.485, 6.433, 18.6], [8.431, 6.702, 25.165], [5.766, 1.453, 24.067], [9.573, 1.447, 25.583], [8.429, 3.202, 25.17], [3.547, 1.098, 16.353], [1.925, 3.205, 23.576], [3.239, 2.939, 21.792], [4.991, 5.659, 20.417], [7.181, 3.202, 23.584], [1.612, 1.912, 18.289], [9.901, 3.205, 23.78], [1.369, 2.35, 21.31], [1.572, 0.649, 19.94], [9.895, 10.201, 23.767], [7.134, 8.451, 25.534], [4.35, 5.887, 16.66], [1.925, 10.198, 23.575], [1.93, 6.701, 23.575], [7.118, 3.307, 21.303], [6.863, 8.55, 20.01], [4.32, 1.456, 25.588], [3.295, 8.2, 18.95], [3.177, 6.7, 25.163], [6.821, 10.078, 16.03], [3.56, 2.286, 17.92], [1.931, 6.586, 21.404], [3.21, 9.928, 20.2], [0.486, 5.173, 21.926], [6.833, 6.589, 20.202], [0.516, 4.955, 24.061], [8.468, 4.78, 21.711], [1.882, 8.453, 25.532], [8.475, 8.644, 21.296], [1.644, 6.828, 19.4], [8.429, 10.201, 25.164], [7.132, 1.456, 25.543], [9.175, 6.717, 21.604], [5.718, 9.204, 21.469], [4.322, 4.947, 25.582], [0.515, 8.455, 24.057], [5.764, 8.452, 24.063], [7.168, 0.269, 19.904], [1.46, 8.763, 14.426], [3.984, 4.079, 17.283], [5.434, 1.804, 21.817], [0.539, 4.124, 19.216], [3.74, 7.307, 20.876], [8.246, 9.18, 18.284], [0.136, 7.697, 17.047], [5.297, 9.139, 18.817], [0.322, 5.714, 18.268], [10.101, 10.466, 16.294], [0.437, 10.491, 21.42], [9.956, 0.646, 19.194], [6.836, 10.106, 14.083], [10.1, 3.537, 21.05], [10.165, 9.4, 17.732], [3.546, 1.806, 14.608], [9.257, 5.054, 17.429], [6.104, 4.102, 19.636], [1.647, 7.195, 15.503], [10.067, 1.482, 14.784], [7.27, 10.485, 11.987], [6.628, 5.838, 16.968], [6.967, 0.32, 17.784], [0.944, 4.266, 15.021], [1.658, 0.892, 14.422], [1.394, 9.477, 18.577], [3.068, 7.682, 16.997], [3.175, 6.279, 14.981], [7.572, 3.745, 15.515], [0.472, 6.146, 14.572], [3.178, 4.748, 21.14], [3.538, 1.924, 20.06], [7.882, 1.452, 14.235], [7.778, 5.157, 18.816], [5.122, 10.109, 13.917], [0.438, 7.834, 21.858], [5.742, 4.71, 22.042], [9.3, 0.35, 11.371], [9.988, 2.557, 18.045], [5.352, 1.242, 18.383], [1.486, 5.403, 16.804]]}, "structure_after_r2SCAN": {"cell_angstrom": [10.5, 10.5, 31.0], "elements": "O Si Si O O Si Si O O Si O O O O O O Si Si O O O O O Si O O O O O Si O O Si Si Si O O O O O Si O Si O O Si O Si O O O O O O Si Si Si O Si O Si O O O O O Si Si Si O O O O O Hf O O O O O Hf O Hf O Hf O O O O Hf O O O O O Hf O Hf Hf O Hf O O Hf Hf O O O O Hf O O Hf O O Hf Hf O Hf Hf O Hf Hf O O O Hf O O O O Hf O Hf O O Hf Hf O O O O O O O O O Nb O O O Nb Sc Nb Nb O O Nb Sc O O Nb Sc O O O O O O O O O Sc O O O Sc Sc O O", "tags": "100010010110110111110011000011111010011100101100100110011100101100100111222212212121221211222221122221211212112212211212111111212112211222111111111111111111111111111111111111111111", "positions_angstrom": [[0.977, 2.513, 10.966], [0.858, 0.258, 6.798], [0.683, 7.931, 6.451], [0.767, 7.976, 8.081], [4.506, 4.779, 12.443], [5.648, 7.048, 6.705], [1.409, 3.101, 6.864], [3.311, 3.285, 14.724], [6.904, 7.275, 5.653], [3.482, 0.52, 11.365], [7.734, 8.506, 13.544], [8.52, 2.298, 8.326], [3.873, 1.628, 12.468], [4.772, 10.127, 11.08], [2.857, 6.079, 8.17], [2.289, 10.096, 11.926], [9.649, 5.99, 10.545], [6.25, 0.076, 10.702], [6.891, 3.72, 12.838], [2.184, 8.395, 9.849], [10.346, 3.455, 6.605], [1.143, 9.414, 5.917], [10.457, 10.553, 13.093], [7.585, 5.248, 15.314], [4.306, 6.373, 6.049], [8.108, 4.556, 7.104], [7.948, 8.412, 7.738], [8.141, 2.042, 5.853], [8.439, 6.089, 14.221], [7.596, 2.52, 9.661], [9.829, 4.582, 11.35], [0.643, 6.241, 9.944], [3.216, 4.862, 11.499], [8.178, 8.204, 6.117], [8.039, 7.027, 12.936], [1.36, 10.481, 8.321], [1.685, 6.778, 5.923], [3.018, 1.197, 9.975], [6.707, 9.359, 9.748], [9.131, 7.03, 11.726], [8.206, 0.493, 6.406], [6.148, 6.028, 7.853], [7.295, 2.69, 14.047], [6.993, 0.261, 7.501], [1.856, 4.566, 12.389], [1.508, 10.111, 13.321], [1.627, 2.932, 8.451], [8.802, 3.104, 6.93], [10.205, 9.631, 10.146], [5.395, 8.51, 7.434], [6.852, 3.969, 9.356], [8.635, 2.132, 10.836], [3.141, 6.274, 10.762], [9.749, 0.4, 6.921], [2.838, 5.842, 6.576], [2.218, 2.582, 9.887], [5.956, 5.053, 13.01], [6.662, 6.345, 12.351], [6.639, 9.308, 8.17], [1.596, 1.596, 6.23], [0.494, 3.684, 11.996], [2.412, 4.269, 6.291], [5.951, 1.85, 14.394], [6.339, 1.487, 9.914], [9.667, 7.594, 5.927], [8.064, 9.692, 5.412], [2.171, 6.779, 9.553], [0.899, 9.18, 9.172], [7.376, 5.182, 8.422], [8.526, 5.922, 9.362], [10.646, 3.101, 13.452], [3.236, 3.741, 10.346], [5.453, 6.949, 23.434], [5.123, 8.698, 25.245], [3.975, 10.449, 24.819], [7.932, 5.199, 25.199], [9.369, 3.42, 19.37], [10.376, 8.702, 25.242], [7.975, 10.452, 23.239], [10.165, 6.487, 19.303], [1.311, 1.699, 23.713], [5.976, 5.325, 14.693], [6.568, 5.198, 23.72], [9.455, 2.073, 21.494], [3.978, 3.448, 24.817], [2.68, 5.204, 25.195], [8.767, 1.629, 17.144], [7.981, 6.943, 23.237], [11.135, 2.763, 15.954], [9.668, 0.21, 20.894], [5.451, 3.449, 23.426], [5.449, 10.452, 23.434], [10.702, 6.952, 23.429], [2.678, 1.699, 25.185], [10.375, 5.204, 25.246], [5.698, 0.33, 20.205], [5.062, 6.472, 18.11], [9.231, 6.949, 24.822], [6.566, 1.701, 23.724], [10.373, 1.695, 25.241], [9.229, 3.45, 24.827], [4.08, 0.995, 16.19], [2.725, 3.453, 23.233], [3.965, 3.01, 21.527], [5.699, 5.62, 19.9], [7.981, 3.45, 23.241], [2.207, 1.908, 18.157], [10.701, 3.453, 23.437], [2.03, 2.282, 21.245], [2.212, 0.589, 19.76], [10.695, 10.449, 23.424], [7.934, 8.699, 25.191], [4.421, 5.757, 16.338], [2.725, 10.446, 23.232], [2.73, 6.949, 23.232], [7.881, 3.46, 21.014], [7.522, 8.55, 19.756], [5.12, 1.704, 25.245], [3.979, 8.25, 18.558], [3.977, 6.948, 24.82], [7.192, 10.167, 15.882], [4.166, 2.198, 17.746], [2.784, 6.677, 21.09], [3.884, 9.902, 19.948], [1.287, 5.313, 21.63], [7.488, 6.607, 19.665], [1.316, 5.203, 23.718], [9.258, 4.928, 21.406], [2.682, 8.701, 25.189], [9.17, 8.658, 20.998], [2.411, 6.885, 19.113], [9.229, 10.448, 24.821], [7.932, 1.703, 25.2], [10.025, 6.836, 21.29], [6.431, 9.222, 21.3], [5.122, 5.195, 25.24], [1.315, 8.703, 23.714], [6.564, 8.7, 23.721], [7.822, 0.296, 19.715], [1.674, 8.708, 14.077], [4.618, 3.962, 17.171], [6.165, 1.951, 21.526], [1.349, 4.193, 19.103], [4.575, 7.316, 20.471], [8.817, 9.196, 18.054], [0.725, 7.659, 16.9], [5.974, 9.194, 18.601], [1.063, 5.714, 18.086], [10.658, 10.373, 16.106], [1.036, 10.378, 21.125], [10.556, 0.628, 18.985], [6.871, 10.187, 13.982], [10.858, 3.61, 20.875], [10.768, 9.387, 17.578], [3.908, 1.622, 14.424], [10.143, 4.852, 17.217], [6.878, 4.075, 19.296], [2.024, 7.248, 15.216], [10.302, 1.47, 14.738], [7.285, 10.546, 11.952], [7.484, 5.744, 16.801], [7.603, 0.362, 17.598], [1.442, 4.192, 14.81], [2.057, 0.816, 14.272], [2.04, 9.508, 18.322], [3.51, 7.755, 16.617], [3.474, 6.319, 14.538], [7.926, 3.654, 15.199], [0.772, 6.055, 14.628], [3.911, 4.757, 20.755], [4.158, 1.882, 19.884], [8.325, 1.429, 13.91], [8.525, 5.162, 18.463], [5.144, 9.946, 13.918], [1.262, 7.921, 21.441], [6.506, 4.944, 21.663], [9.357, 0.405, 11.409], [10.677, 2.572, 17.889], [6.0, 1.266, 18.224], [2.35, 5.388, 16.617]]}, "run_times": ["melt and quench of 2 cells with the learned potential PET-MAD, 64 runs (180 atoms): 2,268 to 5,567 s each on 4 vCPUs (AMD EPYC, Intel Xeon).", "r²SCAN relaxation, 128 runs (180 atoms): 93 to 1,139 s each on 16 vCPUs (AMD EPYC, Intel Xeon).", "HSE06 single point, 4 runs (180 atoms): 490 to 1,133 s each on 16 vCPUs (AMD EPYC, Intel Xeon)."]}